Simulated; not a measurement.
{"formula": "CaGeO3", "space_group": "P-1", "property": "point defect", "of": {"defect": "Al on Ge's site", "site": ["Ge", "2i", 0.4786, 0.4427, 0.8093]}, "method": {"name": "HSE06 supercell at one k-point, with the atoms held where r²SCAN left them after a search in PBEsol, and corrected for its size", "program": "VASP 6.6.1, with our DFT code for the band gap and the permittivities, and pydefect 0.10.1 for the correction"}, "notes": ["The remaining notes are on the crystal's structure and ground state.", "A crystal with this formula and space group has been made, but this one began from another, predicted structure, and needn't have the same arrangement of atoms.", "The gap in r²SCAN is typically 20 to 30% too narrow, by our tests."], "caution": "Some of these results are doubtful; see the notes after them.", "structure": {"cell": {"a": 6.835, "b": 6.846, "c": 9.399, "alpha": 84.84, "beta": 70.65, "gamma": 77.32}, "sites": [["Ca", "2i", 0.0652, 0.4325, 0.1678], ["Ca", "2i", 0.2436, 0.2746, 0.4924], ["Ca", "2i", 0.2821, 0.8932, 0.8681], ["Ge", "2i", 0.1505, 0.9091, 0.2162], ["Ge", "2i", 0.2781, 0.7748, 0.4965], ["Ge", "2i", 0.4786, 0.4427, 0.8093], ["O", "2i", 0.0288, 0.2451, 0.7408], ["O", "2i", 0.0905, 0.1015, 0.0964], ["O", "2i", 0.0947, 0.6247, 0.5651], ["O", "2i", 0.1984, 0.9793, 0.3776], ["O", "2i", 0.2246, 0.5455, 0.9171], ["O", "2i", 0.3617, 0.8837, 0.6165], ["O", "2i", 0.3737, 0.3717, 0.2286], ["O", "2i", 0.4096, 0.7788, 0.104], ["O", "2i", 0.4803, 0.358, 0.634]], "relaxed_in": "r²SCAN", "starting_structure": "a calculated one from the Alexandria database"}, "values": {"stable_charges": null, "transition_levels": null}, "ground_state": {"method": "r²SCAN", "program": "our DFT code", "energy_above_hull_meV_per_atom": 21, "magnetic_order": "none"}, "notes_on_the_results": {"notes": ["Charges from +3 to −1 were calculated, in a supercell of 90 atoms whose images lie 10.7 Å apart. There, at one mean-value k-point, away from Γ, VASP relaxed 19 defect structures with PBEsol, and then, with r²SCAN, the best at each charge that the defect held. A relaxation stops, often at its first step in the second functional, once it is predicted to gain under 4 meV more in the first or 8 meV in the second, and that gain is counted. One that runs out of steps may have up to 50 meV left. The size correction (after Kumagai and Oba) uses a static permittivity of 8.3 to 14.5 by axis. Of three sites it is on the one that is lowest at a charge of −1, by 0.02 and 0.11 eV in PBEsol. Its other charges were started only there, and on another site its levels may differ.", "VASP then ran HSE06 on five of the defect's structures and on the perfect cell, with the atoms held. Those are the states that were stable in r²SCAN or might become so, and the hybrid hasn't tested any other charge. The valence-band top is the perfect cell's highest level, moved by r²SCAN's step from its k-point to the true top, and the gap of 5.2 eV is HSE06's by our DFT code.", "Its levels in HSE06 aren't settled, since not every run finished soundly.", "Counting from the valence-band top, the study from r²SCAN's energies, in the same gap, has (+2/0) at 1.00 eV; (0/−1) at 1.32 eV.", "These further numbers aren't settled. By HSE06's own states, at +2, +1, 0 and −1, (+2/+1) lies 0.86 eV above the valence-band top, and (+1/−1) lies 1.31 eV above the valence-band top.", "The remaining notes are on the crystal's structure and ground state.", "The crystal lies 21 meV per atom above another structure of this formula, one from the Materials Project in space group I4_1/a."], "on_the_method": {"known_error": "Only two deep acceptors' levels were checked, which were 0.06 and 0.13 eV deeper than measured."}}, "run_times": {"this_property": ["Our DFT code, r²SCAN single point (30 atoms, 24 k-points): 34 s on 4 vCPUs (Intel Xeon).", "Our DFT code, HSE06 single point with band energies (30 atoms, 18 k-points, bands at 3 k-points): 4.2 min on 16 vCPUs (Intel Xeon).", "Our DFT code, r²SCAN single point with band energies (30 atoms, 60 k-points, bands at 4 k-points): 9 s on 16 vCPUs (AMD EPYC).", "Our DFT code, r²SCAN DFPT Γ-point phonons, permittivity and Born charges with their ground state (30 atoms, 24 k-points, further k-points of its own for the field's response): 79 s on 16 vCPUs (AMD EPYC).", "pydefect, finite-size charge corrections, 23 runs: 2 to 3 s each on 4 vCPUs, summing to 55 s.", "Its runs, timed or not, include those on the perfect crystal, and the semilocal search for the defect's structures."]}}